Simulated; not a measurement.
{"formula": "MnPd4CuGa2", "space_group": "P4/mmm", "property": "magnetic moments under pressure", "method": {"name": "r²SCAN, from cells of slightly less and more volume with the shape and atoms relaxed, at 0 K", "program": "dft", "known_error": "In our tests of r²SCAN on three strongly magnetic metals, the net moment's fall with pressure was within 12% of the measured one in two of them, but three times too small in YFe₂, and in 29 crystals whose d ln m/d ln V was 1 or more, another meta-GGA found no magnetic order in half, and typically differed by a factor of two in the rest."}, "notes": ["The remaining notes are on the crystal's structure and ground state.", "r²SCAN can give a metal moments that are too large, or that the real one lacks, and can choose the wrong order."], "caution": "Some of these results are doubtful; see the notes after them.", "structure": {"cell": {"a": 4.441, "c": 5.743}, "sites": [["Mn", "1a", 0, 0, 0], ["Pd", "4i", 0, 0.5, 0.2518], ["Cu", "1d", 0.5, 0.5, 0.5], ["Ga", "1b", 0, 0, 0.5], ["Ga", "1c", 0.5, 0.5, 0]], "relaxed_in": "r²SCAN", "starting_structure": "a calculated one from the Open Quantum Materials Database"}, "values": {"log_moment_slope_with_log_volume": 0.32, "hydrostatic_bulk_modulus_GPa": 162}, "ground_state": {"method": "r²SCAN", "program": "dft", "energy_above_hull_meV_per_atom": 18, "magnetic_order": "antiferromagnetic"}, "notes_on_the_results": {"notes": ["With 2% less and more volume (steps of 0.02 in ln V), and the shape and atoms relaxed, in the same magnetic order, the pressure changes by +3.40 and −3.07 GPa, which is a bulk modulus of 162 GPa. Each 1% of volume changes a by 0.36% and c by 0.27%.", "The integral of the spin density's size, which is 0.59 μB per atom, changes by −0.66% when squeezed and by +0.62% when stretched, so d ln m/d ln V is 0.32.", "Its elastic constants didn't settle whether the structure is mechanically stable, and these results are for it with its symmetry kept."]}, "run_times": {"this_property": ["r²SCAN relaxation in a fixed cell, 7 runs (16 atoms, 384 k-points, spin-polarised): from 14 s (1 step) to 64 s (3 steps) on 16 vCPUs, summing to 3.8 min."]}}